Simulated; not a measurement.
{"formula": "Ru2TiSn", "space_group": "Fm-3m", "property": "point defect", "of": {"defect": "Sn vacancy"}, "method": {"name": "r²SCAN supercell at one k-point, searched from several starting structures in PBEsol, corrected for its size, and set against HSE06's band edges", "program": "VASP 6.6.1, with our DFT code for the band edges and the permittivity, and pydefect 0.10.1 for the correction"}, "notes": ["The remaining notes are on the crystal's structure and ground state.", "In an intermetallic compound, boride, carbide or silicide of a transition metal, the gap in r²SCAN can be too wide as well as too narrow."], "caution": "Some of these results are doubtful; see the notes after them.", "values": {"host_band_gap_eV": 0.67, "stable_charges": [-3, -4], "further_charges_may_be_stable": true, "transition_levels": [{"charges": "-3/-4", "above_valence_band_eV": null, "below_conduction_band_eV": null}], "formation_energy_with_fermi_level_at_valence_band_top_eV": {"-3": null, "-4": 2.21}, "formation_energy_with_fermi_level_in_mid_gap_eV": 0.87, "growth_for_these_energies": {"favours_the_defect": "most", "chemical_potentials_from_elements_at_0_K_eV": {"Sn": -0.91}, "in_equilibrium_with": ["elemental Ru", "solid TiRu from the Materials Project"]}, "opposite_growth": {"chemical_potentials_from_elements_at_0_K_eV": {"Sn": 0.0}, "in_equilibrium_with": ["elemental Sn"], "adds_to_formation_energy_eV": 0.91}}, "structure": {"cell": {"a": 6.252}, "sites": [["Ru", "8c", 0.25, 0.25, 0.25], ["Ti", "4a", 0, 0, 0], ["Sn", "4b", 0.5, 0.5, 0.5]], "relaxed_in": "r²SCAN", "starting_structure": "a calculated one from the Materials Cloud three-dimensional crystals database, as copied in the data set Massive Atomic Diversity"}, "ground_state": {"method": "r²SCAN", "program": "our DFT code", "energy_above_hull_meV_per_atom": 0, "magnetic_order": "none"}, "notes_on_the_results": {"notes": ["Charges from +2 to −4 were calculated, in a supercell of 52 atoms whose images lie 9.9 Å apart. There, at one mean-value k-point, away from Γ, VASP relaxed ten defect structures with PBEsol, and then, with r²SCAN, the best at each charge that the defect held. A relaxation stops, often at its first step in the second functional, once it is predicted to gain under 4 meV more in the first or 8 meV in the second, and that gain is counted. One that runs out of steps may have up to 50 meV left. The size correction (after Kumagai and Oba) uses a static permittivity of 58, from our DFT code's perturbation theory with r²SCAN. That functional gives this crystal a direct gap of only 0.23 eV, so the permittivity is a rough one, from a coarse k-mesh that avoids the points of high symmetry.", "Aligned by the mean electrostatic potential, HSE06's valence-band top lies 0.22 eV below r²SCAN's, and its conduction-band bottom 0.29 eV above r²SCAN's, whose gap is 0.16 eV with the supercell's settings. These values leave out spin–orbit coupling, which hardly changes the ground state's gap. Unless it is said below, a deep level stays put while those edges move, so its depth changes by that edge's shift.", "The level (−3/−4) isn't settled: at a charge of −3, its hole might trap itself in so polar a crystal, and no distortion that would trap it was calculated. It isn't known whether the defect can turn positive.", "At a charge of −4, its 8 nearest Ru (at first 2.71 Å away) move about 0.05 Å inwards, and its 6 nearest Ti (at first 3.13 Å away) move about 0.1 Å inwards.", "These further numbers aren't settled. With a calculated band mass of 0.27 free-electron masses, a hydrogen-like model would bind the hole at a charge of −3 by roughly 0.018 eV.", "Whether a charge more positive than −3 is stable isn't known, since that turns on an energy that this method can't give.", "These numbers aren't settled, and are only for information. With the Fermi level at the valence-band top, the formation energy came out at 2.17 eV or less at a charge of 0, 2.17 eV or less at −1, 2.18 eV or less at −2 and 2.19 eV or less at −3. A bound isn't a run's energy, but that of the next charge with a weakly bound carrier added.", "With the Fermi level less than 0.12 eV below the conduction-band bottom its energy is below zero, so it would form until it had pushed the Fermi level back.", "The size correction reaches 1.8 eV, so the energy at a charge of −4 is less sure."], "on_the_method": {"known_error": "This sort of defect wasn't checked systematically, but donors' levels deeper than 0.1 eV were 0.4 eV from measured ones on average, and anion vacancies' 0.6 eV; formation energies were 0.5 eV off for Schottky and Frenkel pairs, nearly all in halides, and a like calculation of neutral oxygen vacancies was 0.8 eV off."}}, "run_times": {"this_property": ["Our DFT code, r²SCAN single point (4 atoms, 5×5×5 k-mesh): 4 s on 4 vCPUs (Intel Xeon Platinum 8259CL).", "Our DFT code, HSE06 single point (4 atoms, 6×6×6 k-mesh): 9 s on 16 vCPUs (AMD EPYC).", "Our DFT code, HSE06 single point with band energies (4 atoms, 6×6×6 k-mesh, bands at 2 k-points): 22 s on 16 vCPUs (AMD EPYC).", "Our DFT code, r²SCAN single point with band energies (4 atoms, 7×7×7 k-mesh, bands at 4 k-points): 4 s on 4 vCPUs (AMD EPYC).", "Our DFT code, r²SCAN DFPT permittivity and Born charges with their ground state (4 atoms, 5×5×5 k-mesh): 42 s on 4 vCPUs (AMD EPYC).", "Our DFT code, r²SCAN DFPT Γ-point phonons with their ground state (4 atoms, 5×5×5 k-mesh): 69 s on 4 vCPUs (AMD EPYC).", "pydefect, finite-size charge corrections, 9 runs: 2 to 4 s each on 4 vCPUs, summing to 23 s.", "Its runs, timed or not, include those on the perfect crystal, and any on an element, but not those behind its hull of competing phases."]}}